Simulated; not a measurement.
{"formula": "TlSnSbBr6", "space_group": "P4_2nm", "property": "Bader charges", "method": {"name": "r²SCAN+rVV10, with Bader's analysis of the density", "program": "our DFT code", "known_error": "In our tests on over 100 crystals, our DFT code's and VASP's mean charges of an element differed by 0.01 e in the median, and by about 0.3 e at most, in perchlorates, where our DFT code's match a calculation with all the electrons."}, "notes": ["A Bader charge is not an oxidation state: in a salt it's usually smaller, and in an alloy it also counts how the atoms share the space.", "Our own script averages the atoms' charges, and gives any maximum of the density on a bond between two like atoms of a non-metal or metalloid to those atoms.", "The values leave out spin–orbit coupling.", "The remaining notes are on the crystal's structure and ground state.", "Without spin–orbit coupling, the gap in r²SCAN+rVV10 of a halide of Tl or Pb is typically about 10% too narrow.", "With spin–orbit coupling a gap in r²SCAN+rVV10 is usually too narrow, so it needn't be nearer the real one than the gap without."], "structure": {"cell": {"a": 7.191, "c": 12.819}, "sites": [["Tl", "2a", 0, 0, 0], ["Sn", "2a", 0, 0, 0.3264], ["Sb", "2a", 0, 0, 0.6662], ["Br", "4c", 0.1827, 0.1827, 0.5006], ["Br", "4c", 0.2101, 0.2101, 0.8113], ["Br", "4c", 0.2267, 0.2267, 0.1758]], "relaxed_in": "r²SCAN+rVV10", "starting_structure": "a calculated one from the Alexandria database"}, "values": {"mean_charges_e": {"Tl": 0.7, "Sn": 1.22, "Sb": 1.43, "Br": -0.56}, "mean_basin_volumes_Å3": {"Tl": 31.7, "Sn": 23.4, "Sb": 20.7, "Br": 40.3}}, "ground_state": {"method": "r²SCAN+rVV10", "program": "our DFT code", "energy_above_hull_meV_per_atom": 81, "magnetic_order": "none"}, "notes_on_the_results": {"notes": ["The basins leave out 4% of the cell, where the density is under 0.001 electrons per bohr³."]}, "run_times": {"this_property": ["Our DFT code, r²SCAN+rVV10 single point with Bader charges (18 atoms, 64 k-points): 44 s on 4 vCPUs (Intel Xeon)."]}}